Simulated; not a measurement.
{"material": "amorphous SiO₂/largely crystalline HfO₂ with an oxide layer of 75% V and 25% W", "family": "dipole layers between amorphous silica and largely crystalline hafnia", "design": {"dopant": "W", "codopant": "V", "share": 75}, "added_cations_1e14_per_cm2": {"V": 5.44, "W": 1.81}, "method": "Learned potentials made this structure. NEP89 quenched the two films, and PET-MAD relaxed them, and then, with every mass set to 25 u, melted the middle of the stack at 5000 K, held it at 3200 K for 4.5 ps, cooled it to 1400 K in 9 ps and then to 100 K, and relaxed it. r²SCAN at 500 eV (PAW, Γ point, dipole correction) then relaxed it for up to 12 steps, towards 0.12 eV/Å. Atoms tagged 0 stayed where the potentials put them, and those tagged 2 moved as one body. The undoped stacks' and crystalline oxides' values were calculated beforehand in the DFT code, with the same PAW files. A threshold shift is the vacuum step of a blank, which is the same stack with a layer of HfO₂, less this stack's.", "check_against_measurements": "This method missed its check: for six elements, differences between mean shifts were 0.32 V off, where 0.25 was allowed and predicting no change gives 0.44. That supports a large change's direction, and not its size. The other quantities are unchecked. No measured shift was compared for V. No measured shift was compared for W.", "limits": "There is no silicon channel, gate metal or fixed charge, and the layer was put at the interface by hand. The potentials have no explicit long-range electrostatics. PET-MAD's energies favour large dipoles more than r²SCAN's do, so it probably exaggerates differences between layers. The slab's free faces can set its gap. The melt's height is fixed by an assumed volume for each oxide, which the added thickness mostly repeats.", "note": "This is one small glass. Its step scatters from glass to glass by 0.6 to 1.2 V, depending on the layer, so only the mean of many is a prediction. A state's shares are as the DFT code divides it among the atoms, and another division would give other shares.", "zero_of_the_shifts": "The blank only adds HfO₂ to HfO₂, which should shift nothing, yet its vacuum step lies 0.26 ± 0.05 V from that of the stack with no layer, for an unknown cause. So the zero of these shifts is unsure by about that much, and those from the blank were mostly more negative than the measured ones. This layer's mean shift is negative from the blank and positive from the stack with no layer, so the calculation doesn't show which way it moves a threshold.", "threshold_shift_of_all_cells_V": {"mean": -0.19, "standard_error": 0.072, "cells": 119, "mean_from_the_stack_with_no_layer": 0.081}, "r2SCAN": {"vacuum_step_hafnia_less_silica_eV": -2.046, "slab_gap_eV": 2.441, "highest_filled_state_shares": {"O": 0.95, "Si": 0.0, "Hf": 0.05, "V": 0.0, "W": 0.0}, "lowest_empty_state_shares": {"O": 0.28, "Si": 0.0, "Hf": 0.03, "V": 0.67, "W": 0.02}, "threshold_shift_V": 0.047, "largest_force_left_eV_per_angstrom": 0.07, "dopants": {"V": {"effective_coordination_number": 3.7, "oxygen_bond_angstrom": 1.707, "share_of_its_oxygens_on_Si": 0.09, "share_of_its_oxygens_on_Hf": 0.5}, "W": {"effective_coordination_number": 4.23, "oxygen_bond_angstrom": 1.819, "share_of_its_oxygens_on_Si": 0.0, "share_of_its_oxygens_on_Hf": 0.7}}, "Si_O_Si_bridges": 46, "oxygens_on_one_Si": 4, "O_O_bonds": 0}, "HSE06_on_that_structure": {"vacuum_step_hafnia_less_silica_eV": -2.167, "slab_gap_eV": 3.605}, "structure_from_the_learned_potentials": {"cell_angstrom": [10.5, 10.5, 30.0], "elements": "O O O O Si O O Si O O O Si O O Si O O Si O O O O O O O O O O Si O Si O Si O O Si O Si O O O O Si O Si O O Si O O Si Si Si O O Si O O O O O Si Si O Si Si O Si Si Si O O O O O O O O O O O Hf Hf O Hf Hf O O O O O O O O O O O O O Hf O Hf O Hf O O O Hf O O O O Hf O O O O O Hf O Hf O Hf Hf Hf Hf Hf Hf Hf Hf O O O Hf Hf O O Hf O O O Hf O Hf V O O O O O O O O O O O W O O O V O V O O O V V O V O W O", "tags": "10111101010011110011001101001001100010001001010101010111000000010100100111211111222121211122212122222212121112221111221211211111212212222222111211111111111111111111111111111", "positions_angstrom": [[1.265, 1.748, 9.963], [8.316, 8.392, 5.358], [4.039, 5.952, 11.982], [1.556, 0.389, 12.213], [1.512, 1.871, 11.578], [8.972, 4.945, 12.12], [6.318, 6.711, 5.18], [4.529, 2.286, 11.434], [1.421, 1.264, 5.434], [3.555, 9.754, 9.957], [6.534, 1.057, 5.858], [5.37, 5.598, 5.871], [4.547, 1.699, 9.91], [4.469, 5.249, 9.516], [8.471, 9.07, 11.399], [0.311, 2.819, 12.121], [9.181, 1.003, 5.5], [1.27, 0.757, 8.73], [7.565, 10.057, 12.318], [5.288, 3.689, 11.477], [0.269, 9.429, 5.634], [5.67, 9.144, 5.666], [8.352, 7.572, 11.985], [2.997, 7.402, 8.989], [2.613, 5.385, 7.474], [6.596, 5.857, 11.091], [7.86, 4.992, 8.036], [8.038, 2.604, 7.216], [5.102, 5.229, 11.025], [3.978, 0.631, 5.634], [2.709, 4.539, 6.09], [8.955, 6.242, 9.873], [2.386, 8.682, 9.8], [3.137, 3.019, 6.387], [5.168, 0.045, 7.932], [8.206, 8.943, 8.258], [1.223, 9.645, 9.175], [0.126, 0.5, 6.017], [1.202, 4.577, 5.498], [2.591, 0.856, 7.804], [2.974, 2.51, 11.862], [9.595, 8.329, 7.68], [6.825, 8.054, 5.941], [4.973, 9.104, 16.192], [2.78, 1.459, 6.303], [5.888, 10.068, 10.523], [8.992, 4.563, 5.696], [8.178, 6.127, 11.306], [10.44, 6.802, 5.706], [5.334, 1.262, 12.416], [10.389, 5.257, 6.179], [0.867, 9.436, 12.177], [3.793, 6.082, 8.315], [9.97, 9.63, 11.43], [9.767, 3.832, 9.937], [5.968, 10.286, 12.137], [3.939, 5.173, 5.202], [8.042, 10.459, 7.693], [7.034, 8.044, 7.57], [0.086, 0.824, 7.629], [4.993, 6.322, 7.272], [9.786, 8.22, 6.064], [7.77, 4.099, 6.686], [8.117, 8.985, 9.831], [9.235, 4.966, 8.905], [4.793, 0.15, 9.492], [6.305, 4.276, 6.028], [5.329, 0.082, 6.309], [10.307, 4.235, 11.458], [7.97, 1.132, 6.581], [10.423, 5.112, 7.813], [1.82, 8.318, 11.346], [4.702, 3.531, 21.182], [1.949, 3.658, 20.911], [5.771, 7.067, 24.766], [3.357, 1.749, 19.918], [0.061, 0.063, 17.213], [2.578, 3.14, 17.639], [8.484, 1.131, 18.636], [5.623, 0.301, 18.657], [8.533, 1.816, 23.004], [1.813, 8.812, 24.393], [4.4, 0.064, 23.293], [1.695, 2.2, 15.57], [9.647, 3.566, 23.293], [6.229, 4.982, 20.73], [5.811, 5.31, 22.81], [4.643, 5.401, 19.549], [1.978, 10.075, 20.552], [4.744, 8.475, 18.973], [8.212, 7.062, 24.819], [2.961, 0.063, 24.817], [3.284, 5.314, 23.005], [5.196, 9.244, 13.128], [0.52, 7.065, 24.765], [9.771, 3.572, 21.13], [5.771, 3.563, 24.768], [0.563, 8.812, 22.808], [2.961, 3.563, 24.82], [1.812, 5.313, 24.392], [8.212, 0.063, 24.817], [7.065, 8.812, 24.394], [4.537, 7.403, 21.252], [1.813, 1.811, 24.393], [0.479, 6.218, 13.96], [0.561, 5.314, 22.806], [8.717, 7.517, 14.537], [1.579, 1.514, 20.873], [10.071, 8.585, 18.933], [3.284, 1.815, 23.004], [8.535, 8.813, 23.004], [8.532, 5.314, 23.003], [0.571, 8.798, 20.734], [9.939, 0.192, 21.168], [7.43, 5.218, 19.064], [1.75, 7.12, 20.786], [8.212, 3.565, 24.82], [5.811, 1.805, 22.811], [2.309, 6.023, 12.929], [0.561, 1.804, 22.809], [8.66, 1.777, 20.54], [10.245, 5.823, 18.786], [7.064, 1.812, 24.395], [3.449, 7.012, 19.671], [1.622, 1.312, 17.521], [0.633, 5.189, 20.687], [3.401, 3.727, 19.411], [8.489, 7.08, 19.393], [4.398, 3.564, 23.297], [5.48, 1.637, 20.465], [2.961, 7.063, 24.818], [5.812, 8.811, 22.81], [9.735, 6.95, 21.116], [9.65, 0.064, 23.291], [7.064, 5.313, 24.395], [3.284, 8.813, 23.003], [0.521, 3.565, 24.762], [4.399, 7.065, 23.294], [5.771, 0.064, 24.766], [0.52, 0.064, 24.765], [7.109, 3.081, 20.628], [6.057, 8.958, 20.674], [5.529, 6.024, 17.124], [9.649, 7.064, 23.291], [5.707, 2.895, 16.8], [2.32, 7.626, 17.961], [8.103, 6.847, 17.304], [8.09, 9.656, 16.606], [7.133, 3.915, 16.515], [7.149, 0.444, 20.879], [4.312, 3.393, 15.77], [0.15, 7.42, 16.424], [3.186, 7.51, 14.188], [2.516, 4.424, 14.188], [3.106, 10.499, 17.635], [6.046, 1.433, 16.323], [1.07, 6.4, 17.575], [5.272, 2.922, 18.523], [6.987, 6.997, 20.77], [3.08, 10.132, 14.59], [4.106, 8.936, 14.52], [0.566, 8.905, 13.664], [7.034, 5.534, 17.333], [1.1, 5.216, 11.535], [1.626, 5.154, 16.456], [7.677, 8.954, 19.242], [2.589, 3.625, 15.695], [10.285, 7.6, 14.609], [0.628, 1.811, 19.198], [4.646, 9.779, 17.764], [2.132, 5.365, 19.077], [8.977, 9.998, 17.997], [4.692, 10.418, 21.23]]}, "structure_after_r2SCAN": {"cell_angstrom": [10.5, 10.5, 30.0], "elements": "O O O O Si O O Si O O O Si O O Si O O Si O O O O O O O O O O Si O Si O Si O O Si O Si O O O O Si O Si O O Si O O Si Si Si O O Si O O O O O Si Si O Si Si O Si Si Si O O O O O O O O O O O Hf Hf O Hf Hf O O O O O O O O O O O O O Hf O Hf O Hf O O O Hf O O O O Hf O O O O O Hf O Hf O Hf Hf Hf Hf Hf Hf Hf Hf O O O Hf Hf O O Hf O O O Hf O Hf V O O O O O O O O O O O W O O O V O V O O O V V O V O W O", "tags": "10111101010011110011001101001001100010001001010101010111000000010100100111211111222121211122212122222212121112221111221211211111212212222222111211111111111111111111111111111", "positions_angstrom": [[1.274, 1.77, 9.948], [8.316, 8.392, 5.358], [4.097, 6.026, 11.913], [1.596, 0.419, 12.176], [1.542, 1.906, 11.555], [9.024, 4.982, 12.125], [6.318, 6.711, 5.18], [4.55, 2.314, 11.412], [1.421, 1.264, 5.434], [3.605, 9.743, 9.991], [6.534, 1.057, 5.858], [5.37, 5.598, 5.871], [4.54, 1.72, 9.893], [4.488, 5.236, 9.495], [8.512, 9.081, 11.388], [0.348, 2.852, 12.114], [9.181, 1.003, 5.5], [1.27, 0.757, 8.73], [7.631, 10.115, 12.282], [5.313, 3.715, 11.465], [0.269, 9.429, 5.634], [5.67, 9.144, 5.666], [8.37, 7.591, 11.991], [3.015, 7.403, 8.999], [2.613, 5.385, 7.474], [6.644, 5.859, 11.058], [7.86, 4.992, 8.036], [8.038, 2.604, 7.216], [5.148, 5.247, 10.984], [3.978, 0.631, 5.634], [2.709, 4.539, 6.09], [8.996, 6.257, 9.868], [2.424, 8.688, 9.807], [3.137, 3.019, 6.387], [5.168, 0.045, 7.932], [8.206, 8.943, 8.258], [1.26, 9.654, 9.201], [0.126, 0.5, 6.017], [1.202, 4.577, 5.498], [2.591, 0.856, 7.804], [3.002, 2.536, 11.848], [9.595, 8.329, 7.68], [6.825, 8.054, 5.941], [5.145, 9.199, 16.037], [2.78, 1.459, 6.303], [5.952, 10.132, 10.472], [8.992, 4.563, 5.696], [8.217, 6.146, 11.298], [10.44, 6.802, 5.706], [5.374, 1.291, 12.383], [10.389, 5.257, 6.179], [0.914, 9.47, 12.166], [3.793, 6.082, 8.315], [10.02, 9.612, 11.409], [9.754, 3.832, 9.942], [6.038, 10.337, 12.08], [3.939, 5.173, 5.202], [8.042, 10.459, 7.693], [7.034, 8.044, 7.57], [0.086, 0.824, 7.629], [4.993, 6.322, 7.272], [9.786, 8.22, 6.064], [7.77, 4.099, 6.686], [8.136, 8.976, 9.832], [9.235, 4.966, 8.905], [4.805, 0.174, 9.481], [6.305, 4.276, 6.028], [5.329, 0.082, 6.309], [10.339, 4.26, 11.437], [7.97, 1.132, 6.581], [10.423, 5.112, 7.813], [1.868, 8.318, 11.37], [5.012, 3.587, 20.994], [2.263, 3.725, 20.721], [6.09, 7.114, 24.589], [3.671, 1.818, 19.743], [0.299, 0.099, 17.027], [2.819, 3.186, 17.457], [8.752, 1.187, 18.454], [5.869, 0.413, 18.404], [8.853, 1.862, 22.827], [2.133, 8.859, 24.215], [4.719, 0.11, 23.116], [1.882, 2.285, 15.383], [9.966, 3.612, 23.116], [6.517, 5.038, 20.544], [6.131, 5.357, 22.633], [4.934, 5.455, 19.366], [2.281, 10.146, 20.413], [5.016, 8.572, 18.837], [8.532, 7.108, 24.641], [3.28, 0.11, 24.64], [3.604, 5.361, 22.828], [5.277, 9.243, 13.02], [0.839, 7.112, 24.587], [10.085, 3.624, 20.956], [6.09, 3.61, 24.591], [0.882, 8.858, 22.63], [3.281, 3.61, 24.643], [2.132, 5.36, 24.215], [8.532, 0.109, 24.64], [7.385, 8.859, 24.217], [4.841, 7.434, 21.075], [2.133, 1.858, 24.216], [0.553, 6.271, 13.886], [0.881, 5.361, 22.629], [8.801, 7.544, 14.526], [1.89, 1.591, 20.687], [10.339, 8.658, 18.781], [3.603, 1.861, 22.827], [8.855, 8.859, 22.826], [8.852, 5.361, 22.825], [0.869, 8.874, 20.555], [10.22, 0.235, 20.997], [7.682, 5.306, 18.861], [2.049, 7.19, 20.593], [8.531, 3.612, 24.643], [6.131, 1.852, 22.633], [2.357, 6.136, 12.804], [0.88, 1.851, 22.631], [8.964, 1.832, 20.358], [10.528, 5.888, 18.635], [7.383, 1.858, 24.217], [3.753, 7.072, 19.492], [1.832, 1.373, 17.292], [0.94, 5.248, 20.511], [3.695, 3.787, 19.192], [8.782, 7.144, 19.233], [4.718, 3.611, 23.12], [5.777, 1.7, 20.262], [3.281, 7.11, 24.641], [6.131, 8.858, 22.633], [10.04, 7.011, 20.956], [9.969, 0.111, 23.114], [7.384, 5.36, 24.218], [3.603, 8.86, 22.826], [0.84, 3.612, 24.585], [4.718, 7.112, 23.116], [6.091, 0.111, 24.589], [0.84, 0.11, 24.587], [7.412, 3.138, 20.408], [6.358, 9.014, 20.508], [5.775, 6.233, 17.008], [9.969, 7.111, 23.114], [5.979, 3.035, 16.549], [2.626, 7.685, 17.772], [8.384, 6.973, 17.162], [8.315, 9.753, 16.42], [7.36, 4.122, 16.259], [7.443, 0.502, 20.669], [4.536, 3.49, 15.569], [0.378, 7.501, 16.33], [3.252, 7.584, 14.117], [2.682, 4.517, 14.026], [3.304, 10.567, 17.506], [6.4, 1.597, 16.069], [1.358, 6.467, 17.422], [5.547, 3.026, 18.272], [7.296, 7.052, 20.617], [3.208, 10.207, 14.49], [4.206, 8.985, 14.416], [0.628, 8.985, 13.67], [7.274, 5.69, 17.146], [1.137, 5.24, 11.464], [1.885, 5.226, 16.288], [7.942, 9.012, 19.064], [2.802, 3.699, 15.511], [10.371, 7.641, 14.565], [0.907, 1.857, 19.019], [4.854, 9.857, 17.61], [2.423, 5.432, 18.893], [9.215, 10.051, 17.814], [5.006, 10.475, 21.046]]}, "run_times": ["melt and quench of 2 cells with the learned potential PET-MAD, 64 runs (173 atoms): 3,516 to 6,441 s each on 4 vCPUs (AMD EPYC).", "r²SCAN relaxation, 128 runs (173 atoms): 107 to 1,546 s each on 16 vCPUs (AMD EPYC, Intel Xeon).", "HSE06 single point, 4 runs (173 atoms): 647 to 3,188 s each on 16 vCPUs (AMD EPYC, Intel Xeon)."]}